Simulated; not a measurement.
{"formula": "BiAl2Te4", "space_group": "P4/nnc", "property": "band gap under pressure", "method": {"name": "r²SCAN+rVV10, from cells of slightly less and more volume with the shape and atoms relaxed, at 0 K", "program": "dft", "known_error": "In our tests of r²SCAN on nine mostly stiff crystals without moments, the gap's dE/d ln V was on average 1.0 eV from the measured one and its dE/dP 7 meV per GPa, though a soft crystal's error per GPa can be many times that."}, "notes": ["The slopes leave out spin–orbit coupling, which can change them.", "The remaining notes are on the crystal's structure and ground state.", "Without spin–orbit coupling, the gap in r²SCAN+rVV10 of a compound of Pb, Bi or Po can be far wider than the real one, as it is in PbTe and Bi₂Te₃.", "With spin–orbit coupling a gap in r²SCAN+rVV10 is usually too narrow, so it needn't be nearer the real one than the gap without."], "caution": "The crystal's structure or ground state is in some doubt; see the notes after the results.", "values": {"gap_slope_with_pressure_meV_per_GPa": -101, "gap_slope_with_log_volume_eV": 2.11, "least_direct_gap_slope_with_log_volume_eV": 1.94, "hydrostatic_bulk_modulus_GPa": 21.0}, "structure": {"origin_choice": 2, "cell": {"a": 8.326, "c": 13.479}, "sites": [["Bi", "4e", 0.25, 0.25, 0.1327], ["Al", "4c", 0.25, 0.75, 0.75], ["Al", "4d", 0.25, 0.75, 0], ["Te", "16k", 0.0706, 0.5853, 0.1254]], "relaxed_in": "r²SCAN+rVV10", "starting_structure": "a guess, made by putting other elements into another crystal's structure, and relaxing or resizing it with learned potentials"}, "ground_state": {"method": "r²SCAN+rVV10", "program": "dft", "energy_above_hull_meV_per_atom": 0, "band_gap_eV": 1.82, "band_gap_with_spin_orbit_eV": 1.08, "magnetic_order": "none"}, "notes_on_the_results": {"notes": ["With 2% less and more volume (steps of 0.02 in ln V), and the shape and atoms relaxed, the pressure changes by +0.44 and −0.40 GPa, which is a bulk modulus of 21.0 GPa. Each 1% of volume changes a by 0.41% and c by 0.18%.", "The r²SCAN+rVV10 gap changes by −45 meV when squeezed and by +39 meV when stretched, so dE/d ln V is 2.11 eV and dE/dP is −100.6 meV per GPa.", "The least direct gap changes by −41 meV when squeezed and by +37 meV when stretched, so its dE/d ln V is 1.94 eV and its dE/dP is −92.7 meV per GPa.", "The remaining notes are on the crystal's structure and ground state.", "The ground state's band edges weren't searched for again with spin–orbit coupling, so its gap with that may be too wide."]}, "run_times": {"this_property": ["r²SCAN+rVV10 relaxation in a fixed cell, 5 runs (28 atoms, 75 k-points): from 15 s (3 steps) to 91 s (4 steps) on 16 vCPUs, summing to 3.9 min.", "r²SCAN+rVV10 single point with band energies, 3 runs (28 atoms, 18 k-points, bands at 24 k-points): 11 to 30 s each on 16 vCPUs, summing to 68 s.", "Together these used 80 vCPU-minutes."]}}